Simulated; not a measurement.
{"formula": "CaZn2F6", "space_group": "C2/m", "property": "relaxed structure and formation energy", "method": {"name": "r²SCAN", "program": "dft", "known_error": "On oxides and halides in our tests, it missed measured formation enthalpies by 0.07 eV per atom and volumes by 1% on average. Its competing phases and elements may have used any of our builds. Put on one zero, their energies agreed within 0.13 meV per atom in nine of ten, but about one magnetic run in fifty ended in another state."}, "notes": ["A learned potential took the relaxation's first steps, and DFT finished it. No distortion of lower symmetry was looked for, except any that an order of spins or orbitals brings, so the crystal may be unstable against one.", "The hull is built from a list of measured and predicted phases of these elements, in the same method. Most of those were relaxed by a learned potential and then loosely by DFT, which in a few left the potential's cell as it was.", "A label such as F1 counts that element's sites, in the structure's order.", "The formation energy is relative to fcc Ca, hcp Zn and F₂ molecules.", "The gap of a halide in r²SCAN is typically 25 to 35% too narrow, by our tests."], "structure": {"cell": {"a": 10.235, "b": 3.87, "c": 7.086, "beta": 119.73}, "sites": [["Ca", "2a", 0, 0, 0], ["Zn", "4i", 0.1737, 0, 0.6054], ["F", "4i", 0.0161, 0, 0.693], ["F", "4i", 0.2829, 0, 0.4074], ["F", "4i", 0.3526, 0, 0.8966]], "relaxed_in": "r²SCAN", "before_relaxation": {"source": "a calculated one from the Alexandria database", "space_group": "C2/m", "cell": {"a": 10.493, "b": 3.922, "c": 7.188, "beta": 119.99}, "sites": [["Ca", "2a", 0, 0, 0], ["Zn", "4i", 0.1732, 0, 0.6072], ["F", "4i", 0.0164, 0, 0.694], ["F", "4i", 0.2818, 0, 0.4059], ["F", "4i", 0.3543, 0, 0.8977]]}}, "values": {"formation_energy_eV_per_atom": -3.105, "energy_above_hull_meV_per_atom": 37, "cohesive_energy_eV_per_atom": 4.25, "band_gap_eV": 5.14, "gap_is_direct": false, "least_direct_gap_eV": 5.63, "density_g_per_cm3": 3.88, "volume_Å3_per_atom": 13.54, "magnetic_order": "none", "dimensions_of_bonding": 3, "is_polar": false, "nearest_neighbours_Å": {"Zn–F": 1.97, "Ca–F": 2.26}, "neighbours": {"Ca": "8 F (2 at 2.26, 4 at 2.34 and 2 at 2.90 Å)", "Zn": "6 F at 1.97 to 2.18 Å [ZnF₆ octahedron, uneven bonds, angles 77 to 104°]", "F1": "2 Zn at 1.99 and 2.04 Å (100° apart) and 1 Ca at 2.26 Å", "F2": "3 Zn (2 at 2.00 and 1 at 2.18 Å) and 1 Ca at 2.90 Å", "F3": "1 Zn at 1.97 Å and 2 Ca at 2.34 Å"}, "shortest_distances_of_other_pairs_Å": {"Zn–Zn": 3.1, "Ca–Zn": 3.67, "Ca–Ca": 3.87}, "lowest_mixture_of_other_formulas": [{"formula": "ZnF2", "space_group": "P4_2/mnm", "share_of_atoms": 0.667, "formation_energy_eV_per_atom": -2.591, "structure_is_from": "the Materials Project"}, {"formula": "CaF2", "space_group": "Fm-3m", "share_of_atoms": 0.333, "formation_energy_eV_per_atom": -4.245, "structure_is_from": "the Materials Project"}], "energy_above_that_mixture_meV_per_atom": 37}, "notes_on_the_results": {"notes": ["Through its 8 F, Ca shares edges with 2 Ca and 6 Zn, and corners with 2 Zn. Through its 6 F, Zn shares edges with 3 Ca and 3 Zn, and corners with 1 Ca and 2 Zn (Zn–F–Zn 151°).", "Another structure of this formula, one from Alexandria in space group P-31m, lies 20 meV per atom below the crystal. That structure has a formation energy of −3.125 eV per atom and 12.9 Å³ per atom, and is listed with 9 atoms in its primitive cell. On its own mesh of k-points, that structure's gap is 5.5 eV in r²SCAN.", "No moments survive from a start with parallel spins.", "The band gap is indirect, from a point near k = (0, 0.42, 0.5) to Γ. The least direct gap lies at a point near k = (0.1, 0, 0.01). Here k is in the reciprocal axes of the conventional cell."]}, "run_times": {"relaxation_and_ground_state": ["The learned potential PET-MAD, first guess at the structure, which DFT may not use (9 atoms): 16 s on 4 vCPUs (AMD EPYC).", "r²SCAN single point, 2 runs (9 atoms): 8 s (100 k-points, spin-polarised) and 10 s (300 k-points) on 4 vCPUs (AMD EPYC).", "r²SCAN relaxation (9 atoms, 100 k-points, 6 steps): 11 s on 4 vCPUs (AMD EPYC).", "r²SCAN single point with band energies, 3 runs (9 atoms, 100 k-points): from 8 s (bands at 14 k-points) to 19 s (bands at 157 k-points) on 4 vCPUs (AMD EPYC), summing to 37 s.", "Together these used 5.5 vCPU-minutes."]}}